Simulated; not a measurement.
{"formula": "Ba5Sb4", "space_group": "Cmce", "property": "point defect", "of": {"defect": "N on Sb's site", "site": ["Sb", "8f", 0, 0.1129, 0.6127]}, "method": {"name": "HSE06 supercell at one k-point, with the atoms held where r²SCAN+rVV10 left them after a search in PBEsol, and corrected for its size", "program": "VASP 6.6.1, with our DFT code for the band gap and the permittivities, and pydefect 0.10.1 for the correction"}, "notes": ["Charges from +2 to −2 were calculated, in a supercell of 54 atoms whose images lie 12.8 Å apart. There, at one mean-value k-point, away from Γ, VASP relaxed 16 defect structures with PBEsol, and then, with r²SCAN+rVV10, the best at each charge that the defect held. A relaxation stops, often at its first step in the second functional, once it is predicted to gain under 4 meV more in the first or 8 meV in the second, and that gain is counted. One that runs out of steps may have up to 50 meV left. The size correction (after Kumagai and Oba) uses a static permittivity of 18 to 20 by axis. Of two sites it is on the one that is lowest at a charge of 0, by 0.30 eV in PBEsol. Its other charges were started only there, and on another site its levels may differ.", "An electron that might trap itself beside it wasn't sought. Only the nearest neighbours are listed, so longer bonds may be left out."], "caution": "Some of these results are doubtful; see the notes after them.", "values": {"host_band_gap_eV": 0.73, "stable_charges": null, "transition_levels": [{"charges": "0/-2", "above_valence_band_eV": null, "below_conduction_band_eV": null}]}, "structure": {"cell": {"a": 17.788, "b": 9.055, "c": 9.102}, "sites": [["Ba", "4a", 0, 0, 0], ["Ba", "16g", 0.1462, 0.1697, 0.3342], ["Sb", "8d", 0.1987, 0, 0], ["Sb", "8f", 0, 0.1129, 0.6127]], "relaxed_in": "r²SCAN+rVV10", "starting_structure": "a measured one from the Crystallography Open Database"}, "ground_state": {"method": "r²SCAN+rVV10", "program": "our DFT code", "energy_above_hull_meV_per_atom": 0, "magnetic_order": "none"}, "notes_on_the_results": {"notes": ["VASP then ran HSE06 on two of the defect's structures and on the perfect cell, with the atoms held. Those are the states that were stable in r²SCAN or might become so, and the hybrid hasn't tested any other charge. The valence-band top is the perfect cell's highest level, moved by r²SCAN's step from its k-point to the true top, and the gap of 0.7 eV is HSE06's by our DFT code. These values leave out spin–orbit coupling, which narrows the ground state's gap by 0.02 eV.", "The study in r²SCAN has these doubts. At a charge of −2, but for the move of the conduction-band bottom to HSE06's, electrons are bound hardly more deeply than in the perfect crystal, if at all, and may lie on the host. So that charge isn't counted. Whether a charge more negative than 0 is stable isn't known, since that turns on an energy that this method can't give. The hybrid ran only on its structures, so a level beside a charge of −2 isn't settled here either.", "As the Fermi level rises through the gap, the defect's charge seems to go from 0 to −2. (0/−2) isn't settled: at a charge of −1, its hole might trap itself in so polar a crystal, and no distortion that would trap it was calculated. Whatever that state's energy, the charges 0 and −2 cross 0.56 eV above the valence-band top and 0.17 eV below the conduction-band bottom. The charge of 0 may not be stable at all, since the state at a charge of −1 may lie lower. No positive state was found to be stable in the gap.", "Counting from the valence-band top, the study from r²SCAN+rVV10's energies, in the same gap, has (0/−2) unsettled at 0.44 eV. Not all of that study's levels are settled.", "At a charge of 0, it has 1 Sb at 2.14 Å, where Sb had 1 Sb at 2.90 Å, and lies 1.8 Å off the site. At a charge of −2, it has 4 Ba at 2.63 Å, where Sb had 1 Sb at 2.90 Å (of which 1 Sb is now 4.51 Å away), and lies 1.6 Å off the site.", "The remaining notes are on the crystal's structure and ground state.", "In r²SCAN+rVV10, a gap as narrow as this crystal's is often half the real one, or less."], "on_the_method": {"known_error": "This sort of defect wasn't checked systematically, but donors' levels deeper than 0.1 eV were 0.3 eV from measured ones on average, and anion vacancies' 0.5 eV."}}, "run_times": {"this_property": ["Our DFT code, r²SCAN single point, 2 runs (18 atoms): 23 s (3×3×3 k-mesh) and 34 s (72 k-points) on 4 vCPUs (Intel Xeon).", "Our DFT code, r²SCAN single point with band energies, 2 runs (18 atoms, 36 k-points): 17 s (bands at 52 k-points) and 17 s (bands at 46 k-points) on 16 vCPUs (AMD EPYC).", "Our DFT code, r²SCAN single point with band energies, 2 runs (18 atoms, 36 k-points): 26 s (bands at 7 k-points) and 2.1 min (bands at 33 k-points) on 4 vCPUs (Intel Xeon).", "Our DFT code, HSE06 single point with band energies (18 atoms, 3×3×3 k-mesh, bands at 5 k-points): 6.2 min on 32 vCPUs (AMD EPYC).", "Our DFT code, r²SCAN single point with band energies (18 atoms, 36 k-points, bands at 4 k-points): 33 s on 4 vCPUs (AMD EPYC).", "Our DFT code, r²SCAN DFPT Γ-point phonons, permittivity and Born charges with their ground state (18 atoms, 36 k-points, further k-points of its own for the field's response): 2.6 min on 16 vCPUs (AMD EPYC).", "pydefect, finite-size charge corrections, 16 runs: 2 to 3 s each on 4 vCPUs (AMD EPYC), summing to 34 s.", "Its runs, timed or not, include those on the perfect crystal, and the semilocal search for the defect's structures."]}}